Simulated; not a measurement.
{"formula": "MgCdSe2", "space_group": "P3m1", "property": "orbital make-up of the electronic states", "method": {"name": "r²SCAN+rVV10, with Löwdin's projections of the states", "program": "our DFT code", "known_error": "In our tests on 61 crystals, our DFT code and VASP agreed within 0.05 eV on a centre and 1 point on a share nine times in ten, but another choice of orbitals often changes a share by 10 to 60% of itself, and typically moves a centre by 0.1 eV, or by 0.3 for an early metal's d and 0.7 for a metal's p."}, "notes": ["Our DFT code projects the states on free atoms' orbitals, made orthogonal by Löwdin's method, and our own script averages over energy, so counts and shares are approximate.", "A shell's centre is the mean energy of the middle 80% of its filled states, over all its element's atoms, and its marks are the means around their 10% and 90% points. Its count includes its share of the bonds, so a formally empty shell has one too.", "In our tests against measurement (in arXiv:1505.05245 and arXiv:2007.11150), r²SCAN put the d states of Zn and Cd 1.6 to 3.2 eV too high.", "Energies are from the valence-band top, and states are counted down to −17 eV. A shell may have gaps between its marks, so its centre is a mean and needn't be a level. Weight in a distant band can pull a mark far out, and the centre too.", "The shares of the highest filled and the lowest empty state are means over any states that are degenerate with them. Those within 0.3 eV can differ, since a flatter band nearby can outweigh that state.", "These states are calculated without spin–orbit coupling, which would split Se 4p.", "The remaining notes are on the crystal's structure and ground state.", "The gap in r²SCAN+rVV10 is typically 20 to 30% too narrow, by our tests."], "caution": "Some of these results are doubtful; see the notes after them.", "values": {"filled_shells": {"Cd 4d": {"electrons_per_atom": 10.0, "centre_eV": -7.92, "lower_mark_eV": -8.1, "upper_mark_eV": -7.7}, "Se 4p": {"electrons_per_atom": 5.3, "centre_eV": -1.88, "lower_mark_eV": -4.0, "upper_mark_eV": -0.5}}, "shares_within_0.3_eV_of_the_valence_band_top_percent": {"Se 4p": 95, "Cd 4d": 2, "the rest": 2}, "shares_within_0.3_eV_of_the_conduction_band_bottom_percent": {"Se 4p": 14, "the rest": 86}, "shares_of_the_highest_filled_state_percent": {"Se 4p": 96, "Cd 4d": 2, "the rest": 2}, "shares_of_the_lowest_empty_state_percent": {"Se 4p": 7, "the rest": 93}}, "structure": {"cell": {"a": 4.071, "c": 6.84}, "sites": [["Mg", "1a", 0, 0, 0], ["Cd", "1b", "1/3", "2/3", 0.4689], ["Se", "1b", "1/3", "2/3", 0.8419], ["Se", "1c", "2/3", "1/3", 0.2776]], "relaxed_in": "r²SCAN+rVV10", "starting_structure": "a calculated one from the Alexandria database"}, "ground_state": {"method": "r²SCAN+rVV10", "program": "our DFT code", "energy_above_hull_meV_per_atom": 72, "magnetic_order": "none"}, "notes_on_the_results": {"notes": ["At the conduction-band bottom the band is so light that few k-points lie near it, so the shares within 0.3 eV of it may be off by 10 points.", "The rest of the states lies in shells that aren't named, such as most elements' outer s, or in no orbital, as between the atoms. At the conduction-band bottom it is so large that the named shells are a poor description. Most metals' empty p shells aren't projected on, so their neighbours' counts and shares take in part of that weight.", "The remaining notes are on the crystal's structure and ground state.", "Another structure of this formula, one built by analogy in space group P-4m2, lies 58 meV per atom below the crystal."]}, "run_times": {"this_property": ["Our DFT code, r²SCAN+rVV10 single point with density of states (4 atoms, 196 k-points, 2,048-point k-mesh for the density of states): 42 s on 4 vCPUs (Intel Xeon)."]}}